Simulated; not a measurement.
{"formula": "La4IrIn2", "space_group": "C2/m", "property": "Bader charges", "method": {"name": "r²SCAN, with Bader's analysis of the density", "program": "our DFT code", "known_error": "In our tests on over 100 crystals, our DFT code's and VASP's mean charges of an element differed by 0.01 e in the median, and by about 0.3 e at most, in perchlorates, where our DFT code's match a calculation with all the electrons."}, "notes": ["Sites are numbered by element in the order of the structure's list, and are given only where an element's atoms differ by 0.05 e or more.", "A Bader charge is not an oxidation state: in a salt it's usually smaller, and in an alloy it also counts how the atoms share the space.", "Our own script averages the atoms' charges, and gives any maximum of the density on a bond between two like atoms of a non-metal or metalloid to those atoms.", "Electrons between the atoms, as in an electride, count as an atom's unless the density has a maximum there.", "The values leave out spin–orbit coupling."], "values": {"mean_charges_e": {"La": 1.23, "Ir": -2.06, "In": -1.44}, "charges_of_unlike_sites_e": {"La1": 1.28, "La2": 1.19}, "mean_basin_volumes_Å3": {"La": 27.0, "Ir": 34.1, "In": 40.1}}, "structure": {"cell": {"a": 12.053, "b": 4.766, "c": 8.964, "beta": 120.31}, "sites": [["La", "4i", 0.074, 0, 0.3465], ["La", "4i", 0.329, 0, 0.9381], ["Ir", "2a", 0, 0, 0], ["In", "4i", 0.3641, 0, 0.3459]], "relaxed_in": "r²SCAN", "starting_structure": "a calculated one from the Alexandria database"}, "ground_state": {"method": "r²SCAN", "program": "our DFT code", "energy_above_hull_meV_per_atom": 34, "magnetic_order": "none"}, "run_times": {"this_property": ["Our DFT code, r²SCAN single point with Bader charges (7 atoms, 450 k-points): 17 s on 16 vCPUs (AMD EPYC)."]}}